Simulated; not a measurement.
{"formula": "Sr5SeS4", "space_group": "C2/m", "property": "point defect", "of": {"defect": "N on Se's site"}, "method": {"name": "HSE06 supercell at one k-point, with the atoms held where r²SCAN+rVV10 left them after a search in PBEsol, and corrected for its size", "program": "VASP 6.6.1, with our DFT code for the band gap and the permittivities, and pydefect 0.10.1 for the correction"}, "notes": ["Charges from +1 to −1 were calculated, in a supercell of 50 atoms whose images lie 10.5 Å apart. There, at one mean-value k-point, away from Γ, VASP relaxed ten defect structures with PBEsol, and then, with r²SCAN+rVV10, the best at each charge that the defect held. A relaxation stops, often at its first step in the second functional, once it is predicted to gain under 4 meV more in the first or 8 meV in the second, and that gain is counted. One that runs out of steps may have up to 50 meV left. The size correction (after Kumagai and Oba) uses a static permittivity of 10.3.", "Each charge's spin was chosen at a k-point that splits degenerate levels, and in PBEsol unless another came close there, so a higher one may be the true one. Only the nearest neighbours are listed, so longer bonds may be left out.", "The remaining notes are on the crystal's structure and ground state.", "The gap in r²SCAN+rVV10 is typically 20 to 30% too narrow, by our tests."], "caution": "Some of these results are doubtful; see the notes after them.", "values": {"host_band_gap_eV": 3.29, "stable_charges": [1, 0, -1], "transition_levels": [{"charges": "+1/0", "above_valence_band_eV": 0.77, "below_conduction_band_eV": 2.52}, {"charges": "0/-1", "above_valence_band_eV": 1.75, "below_conduction_band_eV": 1.54}]}, "structure": {"cell": {"a": 14.216, "b": 4.285, "c": 10.502, "beta": 119.5}, "sites": [["Sr", "2a", 0, 0, 0], ["Sr", "4i", 0.2019, 0, 0.8045], ["Sr", "4i", 0.3969, 0, 0.6034], ["Se", "2c", 0, 0, 0.5], ["S", "4i", 0.2007, 0, 0.2981], ["S", "4i", 0.4008, 0, 0.0996]], "relaxed_in": "r²SCAN+rVV10", "starting_structure": "a calculated one from the Alexandria database"}, "ground_state": {"method": "r²SCAN+rVV10", "program": "our DFT code", "energy_above_hull_meV_per_atom": 5, "magnetic_order": "none"}, "notes_on_the_results": {"notes": ["VASP then ran HSE06 on three of the defect's structures and on the perfect cell, with the atoms held. Those are the states that were stable in r²SCAN or might become so, and the hybrid hasn't tested any other charge. The valence-band top is the perfect cell's highest level, moved by r²SCAN's step from its k-point to the true top, and the gap of 3.3 eV is HSE06's by our DFT code.", "As the Fermi level rises through the gap, the defect's charge goes from +1 to 0, then −1. (+1/0) lies 0.77 eV above the valence-band top and 2.52 eV below the conduction-band bottom. (0/−1) lies 1.75 eV above the valence-band top and 1.54 eV below the conduction-band bottom.", "Counting from the valence-band top, the study from r²SCAN+rVV10's energies, in the same gap, has (+1/0) at 0.61 eV; (0/−1) at 1.68 eV.", "At a charge of −1, it has 6 Sr at 2.74 Å, where Se had 6 Sr at 3.08 Å. At a charge of 0, with one unpaired electron and 92% of the atoms' spin on one N, it has 6 Sr at 2.87 to 2.92 Å, where Se had 6 Sr at 3.08 Å. At a charge of +1, with two unpaired electrons and 94% of the atoms' spin on one N, it has 6 Sr at 3.06 to 3.10 Å, where Se had 6 Sr at 3.08 Å.", "HSE06 often makes so wide a gap too narrow, by a few tenths of an eV or, in the widest, by over 2 eV, so levels may lie further from one edge or both than is given, and one just inside the true gap may be missed."], "on_the_method": {"known_error": "Only two deep acceptors' levels were checked, which were 0.06 and 0.13 eV deeper than measured."}}, "run_times": {"this_property": ["Our DFT code, r²SCAN single point, 2 runs (10 atoms): 6 s (36 k-points) and 16 s (144 k-points) on 4 vCPUs (AMD EPYC).", "Our DFT code, r²SCAN single point with band energies (10 atoms, 36 k-points, bands at 86 k-points): 8 s on 16 vCPUs (AMD EPYC).", "Our DFT code, r²SCAN single point with band energies (10 atoms, 36 k-points, bands at 33 k-points): 13 s on 4 vCPUs (AMD EPYC).", "Our DFT code, HSE06 single point with band energies (10 atoms, 36 k-points, bands at 1 k-point): 43 s on 16 vCPUs (Intel Xeon).", "Our DFT code, r²SCAN single point with band energies (10 atoms, 81 k-points, bands at 4 k-points): 12 s on 4 vCPUs (Intel Xeon).", "Our DFT code, r²SCAN DFPT Γ-point phonons, permittivity and Born charges with their ground state (10 atoms, 36 k-points, further k-points of its own for the field's response): 22 s on 16 vCPUs (Intel Xeon).", "pydefect, finite-size charge corrections, 11 runs: 2 to 4 s each on 4 vCPUs (AMD EPYC), summing to 28 s.", "Its runs, timed or not, include those on the perfect crystal, and the semilocal search for the defect's structures."]}}